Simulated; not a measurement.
{"formula": "K2CoH5", "space_group": "P4/mmm", "property": "effective masses", "method": {"name": "r²SCAN without spin–orbit coupling or phonons, as the bare bands' conductivity masses, averaged over each edge's carriers at 300 K", "program": "The DFT code and BoltzTraP2 26.3.1"}, "notes": ["A carrier's mass is the harmonic mean over directions.", "The distance to the next band is the least at one k-point, among the states within 0.1 eV of the edge.", "Values are capped at 50 mₑ. A heavier mass is only rough, and the interpolation's noise can make it far too light."], "caution": "Some of these results are doubtful; see the notes after them.", "values": {"electron_mass_mₑ": 0.81, "electron_masses_by_direction_mₑ": {"in the ab plane": "over 50", "along c": 0.27}, "electron_density_of_states_mass_mₑ": 6.5, "effective_density_of_conduction_states_at_300_K_per_cm3": 4.1e+20, "conduction_bottom_at": "A", "distance_to_the_next_conduction_band_eV": 1.86, "hole_mass_mₑ": 19, "hole_masses_by_direction_mₑ": {"in the ab plane": "over 50", "along c": 8.0}, "hole_density_of_states_mass_mₑ": 35, "effective_density_of_valence_states_at_300_K_per_cm3": 5.2e+21, "valence_top_at": "Z", "distance_to_the_next_valence_band_eV": 0.0}, "structure": {"cell": {"a": 5.79, "c": 3.36}, "sites": [["K", "2e", 0, 0.5, 0.5], ["Co", "1a", 0, 0, 0], ["H", "1b", 0, 0, 0.5], ["H", "4j", 0.1896, 0.1896, 0]], "relaxed_in": "r²SCAN", "starting_structure": "a calculated one, made by putting other elements into a structure from the Materials Project or the Crystallography Open Database and relaxing it with the learned potential PET-OMat"}, "ground_state": {"method": "r²SCAN", "program": "dft", "energy_above_hull_meV_per_atom": 52, "magnetic_order": "none"}, "notes_on_the_results": {"notes": ["Electrons, whose edge lies at A: 270 mₑ in the ab plane and 0.27 along c, with a harmonic mean of 0.81. Their density-of-states mass, with all bands and valleys, is 6.47 mₑ. At the edge's own wavevector, the next band lies 1.97 eV higher. Among the states within 0.1 eV of the edge, that vertical distance falls to about 1.86 eV.", "Holes, whose edge lies at Z: 68 mₑ in the ab plane and 7.99 along c, with a harmonic mean of 19.4. Their density-of-states mass, with all bands and valleys, is 34.9 mₑ. At the edge's own wavevector, the next band lies 0.41 eV lower. Among the states within 0.1 eV of the edge, that vertical distance falls to zero.", "HSE06 puts the valence top at A, so the holes' masses may differ from these.", "With spin–orbit coupling the valence top is at M, so the holes' masses may differ from these.", "The gap of these bands, 0.99 eV, is well under HSE06's with spin–orbit coupling, 3.20, but HSE06 can overstate the gaps of such compounds, so either may be the nearer.", "The remaining notes are on the crystal's structure and ground state.", "At its size, the gap in r²SCAN is typically 20 to 40% too narrow, by our tests, and can be under half the real one."], "on_the_method": {"known_error": "We have no test on bands as narrow as its holes', whose masses depend strongly on the functional, and whose real carriers often hop as small polarons."}}, "run_times": {"this_property": ["r²SCAN single point with band energies, 4 runs (8 atoms, 192 k-points): from 14 s (bands at 239 k-points) to 16 s (bands at 244 k-points) on 4 vCPUs (Intel Xeon), summing to 60 s.", "r²SCAN single point with band energies, 2 runs (8 atoms, 192 k-points, bands at 320 k-points): 5 to 13 s each on 16 vCPUs (Intel Xeon).", "BoltzTraP2, band interpolation and Boltzmann transport (8 atoms, 4 bands, 717 irreducible k-points): 32 s on 4 vCPUs (AMD EPYC).", "Together these used 11 vCPU-minutes."]}}